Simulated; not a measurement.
{"material": "Ba₀.₅Sr₀.₅Zr₀.₅Sn₀.₅O₃/LaLuO₃ on Ba₀.₅Sr₀.₅Zr₀.₅Sn₀.₅O₃(001)", "family": "junctions of perovskite oxides", "design": {"substrate": "Ba0.5Sr0.5Zr0.5Sn0.5O3", "face": "001", "first": "Ba0.5Sr0.5Zr0.5Sn0.5O3", "second": "LaLuO3"}, "junction": "Ba₀.₅Sr₀.₅Zr₀.₅Sn₀.₅O₃/LaLuO₃ on Ba₀.₅Sr₀.₅Zr₀.₅Sn₀.₅O₃(001)", "structure": "perovskite", "substrate": "Ba₀.₅Sr₀.₅Zr₀.₅Sn₀.₅O₃", "face": "(001)", "method": {"program": "dft", "version": "0.2.0 for most permittivities and relaxations of superlattices", "settings": "PAW at 520 eV. Each layer is relaxed in r²SCAN as a strained bulk crystal. Its band edges are those of a dielectric-dependent hybrid, which is PBE0 with its share of exact exchange set once to the inverse of the layer's electronic permittivity in r²SCAN. r²SCAN adds the shifts from a finer k-mesh and from spin–orbit coupling. The potentials at the atoms of an r²SCAN superlattice line up the two layers, whose middles are held while the interfaces relax, and the barriers are the mean of its two interfaces'."}, "check_against_measurements": {"summary": "The barrier for holes was compared with five measured junctions (Schafranek et al., 2011; Treske et al., 2015; Baniecki et al., 2017; Kim et al., 2019; Hoffmann et al., 2026), which are too few for a verdict. Two of the five are photoemission values that their authors think 0.3 and 0.4 eV too small, and two more junctions were left out since laboratories disagree. Its mean error was 0.58 eV in a value, more than the measured values' mean size of 0.34 eV, and 0.43 eV in a change between two junctions, which beats predicting no change (0.73 eV) only through one of the five. Two barriers calculated as 1.1 eV were measured as 0.16 and 0.30 eV, and one calculated as −0.54 eV as 0.15 eV. HSE06, which hadn't been chosen beforehand, did better on the same five, with 0.37 eV in a value and 0.16 eV in a change. The barrier for electrons did worse than predicting no change, with a mean error of 1.2 eV on six junctions, whose values were derived from valence offsets and gaps, or from tunnelling fits that their authors call underestimates (Kim et al., 2017 and 2019; Cho et al., 2021). Alloys and the gaps are unchecked.", "properties": {"barrier for holes": {"bar": "missed, with too few cases, an error in a change of 0.43 eV, against a bar of 0.35 and 0.73 for predicting no change, and an error in a value of 0.58 eV, against a bar of 0.17", "least_change_taken_as_resolved": "0.75 eV"}}, "failed": {"barrier for electrons": "an error in a change of 0.83 eV, against a bar of 0.13 and 0.27 for predicting no change"}}, "warnings": "An alloy is one small ordered cell, the interfaces are undoped, and the atoms don't vibrate. Whether a layer could be grown, or would relax its strain, separate or take another structure, is untested. Each bulk layer keeps a centre of inversion, so a ferroelectric is calculated unpolarised. The superlattice's free planes can polarise. In five junctions with a titanate, barring their moves in the plane changed the r²SCAN line-up by up to 0.05 eV. Relaxed in the DFT code's r²SCAN, eleven alloys' lattice constants lay from 0.1% below to 0.8% above the interpolated ones, so an alloy's strains can be out by that much. Two B cations in equal amounts are in rock-salt order, whose gap may be far from a random alloy's. The layers share an AO plane at one interface and a BO₂ plane at the other, and the barriers are the mean of the two. Those planes leave no charge even where the cations' valences differ, so any electron gas is left out.", "definitions": "The barrier for electrons is the second layer's conduction edge less the first's, and that for holes is the first's valence edge less the second's. Of the four methods, the last is the result, and the only one that the check against measurements speaks of. The substrate only sets the lattice in the plane. Strain is positive under tension, against a lattice that in an alloy is interpolated linearly between calculated ones.", "barriers_from_the_first_layer_into_the_second_eV": {"r²SCAN": {"electrons": 0.607, "holes": -0.853}, "HSE06": {"electrons": 0.999, "holes": -0.596}, "dielectric-dependent hybrid": {"electrons": 0.93, "holes": -0.691}, "that hybrid with spin–orbit coupling": {"electrons": 0.933, "holes": -0.902}}, "calculated_alignment": "staggered (type II)", "layers": [{"material": "Ba₀.₅Sr₀.₅Zr₀.₅Sn₀.₅O₃", "is_an_ordered_model_of_an_alloy": true, "strains_along_the_cell_vectors_in_the_plane_percent": [0.0, 0.0], "principal_strains_in_the_plane_percent": [0.0, 0.0], "strain_along_the_growth_percent": 0.03, "mean_bonds_A": {"Zr–O": 2.088, "Sn–O": 2.062}, "mean_B_O_B_angles_degrees": {"in the plane": 169.3, "across the plane": 165.3}, "electronic_permittivity_r2scan": 4.14, "share_of_exact_exchange": 0.242, "orbitals_of_the_edges_r2scan": {"valence": {"O 2p": 0.995}, "conduction": {"O 2s": 0.142, "O 2p": 0.109, "Zr 5s": 0.011, "Zr 4d": 0.381, "Sn 5s": 0.353}}, "gap_eV": {"r²SCAN": 4.831, "HSE06": 5.897, "dielectric-dependent hybrid": 6.575, "that hybrid with spin–orbit coupling": 6.576}, "structure_before_relaxing_A": {"symbols": ["O", "O", "O", "O", "O", "O", "O", "O", "O", "O", "O", "O", "Zr", "Sn", "Sn", "Zr", "Ba", "Sr", "Ba", "Sr"], "cell": [[5.831, 0.0, 0.0], [0.0, 5.831, 0.0], [0.0, 0.0, 8.246]], "positions": [[1.311975, 1.603525, -0.206157], [4.227475, 1.311975, 0.206157], [1.603525, 4.519025, -0.206157], [4.519025, 4.227475, 0.206157], [0.29154, 0.0, 2.0615], [2.62396, 2.9155, 2.0615], [1.311975, 1.603525, 4.329157], [4.227475, 1.311975, 3.916843], [1.603525, 4.519025, 4.329157], [4.519025, 4.227475, 3.916843], [-0.29154, 0.0, 6.1845], [3.20704, 2.9155, 6.1845], [0.0, 0.0, 0.0], [2.9155, 2.9155, 0.0], [0.0, 0.0, 4.123], [2.9155, 2.9155, 4.123], [2.9155, 0.0, 2.0615], [0.0, 2.9155, 2.0615], [2.9155, 0.0, 6.1845], [0.0, 2.9155, 6.1845]]}, "structure_after_relaxing_A": {"symbols": ["O", "O", "O", "O", "O", "O", "O", "O", "O", "O", "O", "O", "Zr", "Sn", "Sn", "Zr", "Ba", "Sr", "Ba", "Sr"], "cell": [[5.831, 0.0, 0.0], [0.0, 5.831, 0.0], [0.000865, 0.00086, 8.248824]], "positions": [[1.363372, 1.573001, 7.993371], [4.299906, 1.401876, 0.000233], [1.531959, 4.429984, 8.248591], [4.468494, 4.258859, 0.255453], [0.149494, 0.219759, 2.075236], [2.694963, 2.7676, 2.049127], [1.343767, 1.553434, 4.379776], [4.317888, 1.384946, 4.12253], [1.513978, 4.446914, 4.126294], [4.488098, 4.278426, 3.869048], [5.682371, -0.218899, 6.173588], [3.136902, 3.06426, 6.199696], [0.0, -0.0, 0.0], [2.9155, 2.9155, 0.0], [0.000433, 0.00043, 4.124412], [2.915933, 2.91593, 4.124412], [2.939112, -0.023151, 2.062579], [0.033918, 2.881645, 2.062362], [2.892754, 0.024011, 6.186245], [-0.033053, 2.950214, 6.186461]]}}, {"material": "LaLuO₃", "is_an_ordered_model_of_an_alloy": false, "strains_along_the_cell_vectors_in_the_plane_percent": [-1.42, -1.42], "principal_strains_in_the_plane_percent": [-1.42, -1.42], "strain_along_the_growth_percent": 1.38, "mean_bonds_A": {"Lu–O": 2.2}, "warning": "The spin–orbit shift of a valence edge with Lu 4f in it is r²SCAN's, and is too large. In LaLuO₃ the DFT code gives 0.21 eV in r²SCAN, and 0.04 eV in the hybrid itself.", "mean_B_O_B_angles_degrees": {"in the plane": 142.4, "across the plane": 141.8}, "electronic_permittivity_r2scan": 4.37, "share_of_exact_exchange": 0.229, "orbitals_of_the_edges_r2scan": {"valence": {"O 2p": 0.662, "Lu 5p": 0.007, "Lu 4f": 0.293, "La 5p": 0.005, "La 5d": 0.025, "La 4f": 0.008}, "conduction": {"O 2p": 0.018, "Lu 5d": 0.311, "La 5d": 0.126, "La 4f": 0.544}}, "gap_eV": {"r²SCAN": 4.585, "HSE06": 6.3, "dielectric-dependent hybrid": 6.814, "that hybrid with spin–orbit coupling": 6.608}, "structure_before_relaxing_A": {"symbols": ["O", "O", "O", "O", "O", "O", "O", "O", "O", "O", "O", "O", "Lu", "Lu", "Lu", "Lu", "La", "La", "La", "La"], "cell": [[5.831, 0.0, 0.0], [0.0, 5.831, 0.0], [0.0, 0.0, 8.437096]], "positions": [[1.311975, 1.603525, -0.210929], [4.227475, 1.311975, 0.210929], [1.603525, 4.519025, -0.210929], [4.519025, 4.227475, 0.210929], [0.291547, 0.0, 2.109274], [2.623953, 2.9155, 2.109274], [1.311975, 1.603525, 4.429477], [4.227475, 1.311975, 4.007619], [1.603525, 4.519025, 4.429477], [4.519025, 4.227475, 4.007619], [-0.291547, 0.0, 6.327822], [3.207047, 2.9155, 6.327822], [0.0, 0.0, 0.0], [2.9155, 2.9155, 0.0], [0.0, 0.0, 4.218548], [2.9155, 2.9155, 4.218548], [2.9155, 0.0, 2.109274], [0.0, 2.9155, 2.109274], [2.9155, 0.0, 6.327822], [0.0, 2.9155, 6.327822]]}, "structure_after_relaxing_A": {"symbols": ["O", "O", "O", "O", "O", "O", "O", "O", "O", "O", "O", "O", "Lu", "Lu", "Lu", "Lu", "La", "La", "La", "La"], "cell": [[5.831, 0.0, 0.0], [0.0, 5.831, 0.0], [0.0, 0.0, 8.480184]], "positions": [[1.150956, 1.766846, 7.929536], [4.066456, 1.148654, 0.550648], [1.764544, 4.682346, 7.929536], [4.680044, 4.064154, 0.550648], [0.683837, 0.264458, 2.120046], [2.231663, 3.179958, 2.120046], [1.150956, 1.766846, 4.79074], [4.066456, 1.148654, 3.689444], [1.764544, 4.682346, 4.79074], [4.680044, 4.064154, 3.689444], [5.147163, -0.264458, 6.360138], [3.599337, 2.651042, 6.360138], [0.0, -0.0, -0.0], [2.9155, 2.9155, -0.0], [0.0, -0.0, 4.240092], [2.9155, 2.9155, 4.240092], [2.999373, -0.259327, 2.120046], [-0.083873, 2.656173, 2.120046], [2.831627, 0.259327, 6.360138], [0.083873, 3.174827, 6.360138]]}}], "superlattice": {"thicknesses_A": {"Ba₀.₅Sr₀.₅Zr₀.₅Sn₀.₅O₃": 22.7, "LaLuO₃": 27.6}, "atoms_held": [1, 3, 6, 8, 11, 14, 17, 20, 23, 26, 29, 31, 34, 36, 39, 42, 45, 48, 51, 53, 56, 59, 63, 66, 70, 73, 76, 79, 82, 85, 89, 92, 95, 98, 102, 105, 108, 111, 115, 118], "structure_before_relaxing_A": {"symbols": ["O", "O", "O", "O", "O", "O", "O", "O", "O", "O", "O", "O", "O", "O", "O", "O", "O", "O", "O", "O", "O", "O", "O", "O", "O", "O", "O", "O", "O", "O", "O", "O", "O", "Zr", "Zr", "Zr", "Sn", "Sn", "Sn", "Sn", "Sn", "Zr", "Zr", "Zr", "Ba", "Ba", "Ba", "Sr", "Sr", "Sr", "Ba", "Ba", "Sr", "Sr", "Sr", "O", "O", "O", "O", "O", "O", "O", "O", "O", "O", "O", "O", "O", "O", "O", "O", "O", "O", "O", "O", "O", "O", "O", "O", "O", "O", "O", "O", "O", "O", "O", "O", "O", "O", "O", "O", "O", "O", "O", "Lu", "Lu", "Lu", "Lu", "Lu", "Lu", "Lu", "Lu", "Lu", "Lu", "Lu", "Lu", "Lu", "La", "La", "La", "La", "La", "La", "La", "La", "La", "La", "La", "La", "La"], "cell": [[5.831, 0.0, 0.0], [0.0, 5.831, 0.0], [0.002379, 0.002365, 50.244864]], "positions": [[1.364886, 1.574506, 49.989411], [1.363372, 1.573001, 7.993371], [1.364237, 1.573861, 16.242195], [4.300771, 1.402736, 8.249057], [4.301636, 1.403596, 16.497881], [1.533473, 4.431489, 50.244631], [1.531959, 4.429984, 8.248591], [1.532824, 4.430844, 16.497415], [4.469359, 4.259719, 8.504277], [4.470224, 4.260579, 16.753101], [0.149494, 0.219759, 2.075236], [0.150359, 0.220619, 10.32406], [0.151224, 0.221479, 18.572884], [2.694963, 2.7676, 2.049127], [2.695828, 2.76846, 10.297951], [2.696693, 2.76932, 18.546775], [1.343767, 1.553434, 4.379776], [1.344632, 1.554294, 12.6286], [1.345497, 1.555154, 20.877424], [4.317888, 1.384946, 4.12253], [4.318753, 1.385806, 12.371354], [4.319618, 1.386666, 20.620178], [1.513978, 4.446914, 4.126294], [1.514843, 4.447774, 12.375118], [1.515708, 4.448634, 20.623942], [4.488098, 4.278426, 3.869048], [4.488963, 4.279286, 12.117872], [4.489828, 4.280146, 20.366696], [5.682371, 5.612101, 6.173588], [5.683236, 5.612961, 14.422412], [3.136902, 3.06426, 6.199696], [3.137767, 3.06512, 14.44852], [3.138632, 3.06598, 22.697344], [-0.0, 0.0, 0.0], [0.000865, 0.00086, 8.248824], [0.00173, 0.00172, 16.497648], [2.916365, 2.91636, 8.248824], [2.91723, 2.91722, 16.497648], [0.000433, 0.00043, 4.124412], [0.001298, 0.00129, 12.373236], [0.002163, 0.00215, 20.62206], [2.915933, 2.91593, 4.124412], [2.916798, 2.91679, 12.373236], [2.917663, 2.91765, 20.62206], [2.939112, 5.807849, 2.062579], [2.939977, 5.808709, 10.311403], [2.940842, 5.809569, 18.560227], [0.033918, 2.881645, 2.062362], [0.034783, 2.882505, 10.311186], [0.035648, 2.883365, 18.56001], [2.892754, 0.024011, 6.186245], [2.893619, 0.024871, 14.435069], [5.797947, 2.950214, 6.186461], [5.798812, 2.951074, 14.435285], [5.799677, 2.951934, 22.684109], [1.153335, 1.769211, 24.253664], [1.153335, 1.769211, 32.733848], [1.153335, 1.769211, 41.214032], [4.068835, 1.151019, 25.35496], [4.068835, 1.151019, 33.835144], [4.068835, 1.151019, 42.315328], [4.066456, 1.148654, 0.550648], [1.766923, 4.684711, 24.253664], [1.766923, 4.684711, 32.733848], [1.766923, 4.684711, 41.214032], [4.682423, 4.066519, 25.35496], [4.682423, 4.066519, 33.835144], [4.682423, 4.066519, 42.315328], [4.680044, 4.064154, 0.550648], [0.686216, 0.266823, 26.924358], [0.686216, 0.266823, 35.404542], [0.686216, 0.266823, 43.884726], [2.234042, 3.182323, 26.924358], [2.234042, 3.182323, 35.404542], [2.234042, 3.182323, 43.884726], [1.153335, 1.769211, 29.595052], [1.153335, 1.769211, 38.075236], [1.153335, 1.769211, 46.55542], [4.068835, 1.151019, 28.493756], [4.068835, 1.151019, 36.97394], [4.068835, 1.151019, 45.454124], [1.766923, 4.684711, 29.595052], [1.766923, 4.684711, 38.075236], [1.766923, 4.684711, 46.55542], [4.682423, 4.066519, 28.493756], [4.682423, 4.066519, 36.97394], [4.682423, 4.066519, 45.454124], [5.149542, 5.568907, 22.684266], [5.149542, 5.568907, 31.16445], [5.149542, 5.568907, 39.644634], [5.149542, 5.568907, 48.124818], [3.601716, 2.653407, 31.16445], [3.601716, 2.653407, 39.644634], [3.601716, 2.653407, 48.124818], [0.002379, 0.002365, 24.804312], [0.002379, 0.002365, 33.284496], [0.002379, 0.002365, 41.76468], [2.917879, 2.917865, 24.804312], [2.917879, 2.917865, 33.284496], [2.917879, 2.917865, 41.76468], [2.9155, 2.9155, 0.0], [0.002379, 0.002365, 29.044404], [0.002379, 0.002365, 37.524588], [0.002379, 0.002365, 46.004772], [2.917879, 2.917865, 29.044404], [2.917879, 2.917865, 37.524588], [2.917879, 2.917865, 46.004772], [3.001752, 5.574038, 26.924358], [3.001752, 5.574038, 35.404542], [3.001752, 5.574038, 43.884726], [5.749506, 2.658538, 26.924358], [5.749506, 2.658538, 35.404542], [5.749506, 2.658538, 43.884726], [2.834006, 0.261692, 22.684266], [2.834006, 0.261692, 31.16445], [2.834006, 0.261692, 39.644634], [2.834006, 0.261692, 48.124818], [0.086252, 3.177192, 31.16445], [0.086252, 3.177192, 39.644634], [0.086252, 3.177192, 48.124818]]}, "structure_after_relaxing_A": {"symbols": ["O", "O", "O", "O", "O", "O", "O", "O", "O", "O", "O", "O", "O", "O", "O", "O", "O", "O", "O", "O", "O", "O", "O", "O", "O", "O", "O", "O", "O", "O", "O", "O", "O", "Zr", "Zr", "Zr", "Sn", "Sn", "Sn", "Sn", "Sn", "Zr", "Zr", "Zr", "Ba", "Ba", "Ba", "Sr", "Sr", "Sr", "Ba", "Ba", "Sr", "Sr", "Sr", "O", "O", "O", "O", "O", "O", "O", "O", "O", "O", "O", "O", "O", "O", "O", "O", "O", "O", "O", "O", "O", "O", "O", "O", "O", "O", "O", "O", "O", "O", "O", "O", "O", "O", "O", "O", "O", "O", "O", "Lu", "Lu", "Lu", "Lu", "Lu", "Lu", "Lu", "Lu", "Lu", "Lu", "Lu", "Lu", "Lu", "La", "La", "La", "La", "La", "La", "La", "La", "La", "La", "La", "La", "La"], "cell": [[5.831, 0.0, 0.0], [0.0, 5.831, 0.0], [0.002379, 0.002365, 50.244864]], "positions": [[1.203499, 1.638853, 49.716335], [1.363372, 1.573001, 7.993371], [1.374423, 1.546567, 16.24483], [4.300771, 1.402736, 8.249057], [4.321027, 1.431932, 16.577464], [1.699475, 4.659657, 49.731832], [1.531959, 4.429984, 8.248591], [1.494679, 4.401573, 16.417218], [4.469359, 4.259719, 8.504277], [4.435127, 4.280938, 16.750037], [0.233118, 0.174055, 2.045821], [0.150359, 0.220619, 10.32406], [0.253394, 0.138332, 18.588086], [2.575478, 2.845564, 2.086459], [2.695828, 2.76846, 10.297951], [2.579491, 2.86602, 18.557309], [1.373742, 1.497001, 4.396089], [1.344632, 1.554294, 12.6286], [1.360804, 1.57308, 20.964846], [4.357401, 1.420336, 4.045601], [4.318753, 1.385806, 12.371354], [4.279349, 1.346374, 20.384857], [1.440647, 4.382006, 4.219745], [1.514843, 4.447774, 12.375118], [1.645249, 4.583636, 20.955652], [4.434071, 4.317245, 3.875884], [4.488963, 4.279286, 12.117872], [4.590541, 4.214961, 20.287367], [5.648027, 5.639867, 6.177241], [5.683236, 5.612961, 14.422412], [3.155802, 3.042619, 6.209221], [3.137767, 3.06512, 14.44852], [3.40698, 2.766719, 22.634357], [-0.04695, -0.002028, -0.051853], [0.000865, 0.00086, 8.248824], [0.004806, -0.020248, 16.502728], [2.916365, 2.91636, 8.248824], [2.896654, 2.919163, 16.504396], [-0.003813, -0.012191, 4.121913], [0.001298, 0.00129, 12.373236], [-0.007593, 0.020514, 20.64879], [2.896318, 2.909684, 4.124158], [2.916798, 2.91679, 12.373236], [2.981319, 2.956392, 20.637841], [2.925354, 5.785255, 2.083033], [2.939977, 5.808709, 10.311403], [2.932218, 5.806322, 18.555569], [0.029307, 2.842208, 2.203896], [0.034783, 2.882505, 10.311186], [-0.009617, 2.823446, 18.496709], [2.896269, 0.015099, 6.192953], [2.893619, 0.024871, 14.435069], [5.80193, 2.94853, 6.205385], [5.798812, 2.951074, 14.435285], [5.885909, 3.102809, 22.648616], [1.225592, 1.727532, 24.257221], [1.153335, 1.769211, 32.733848], [1.157437, 1.767784, 41.209301], [4.083751, 1.144324, 25.235586], [4.068835, 1.151019, 33.835144], [4.081345, 1.162189, 42.322537], [4.067963, 1.052513, 0.068721], [1.881031, 4.770153, 24.319775], [1.766923, 4.684711, 32.733848], [1.765665, 4.683363, 41.20733], [4.711425, 4.066374, 25.322905], [4.682423, 4.066519, 33.835144], [4.678094, 4.075348, 42.315495], [4.831793, 4.009336, 0.268106], [0.693659, 0.272343, 26.912986], [0.686216, 0.266823, 35.404542], [0.70006, 0.270101, 43.878046], [2.239294, 3.194915, 26.914689], [2.234042, 3.182323, 35.404542], [2.224184, 3.186574, 43.86827], [1.16949, 1.764068, 29.595815], [1.153335, 1.769211, 38.075236], [1.16314, 1.757229, 46.568043], [4.086708, 1.172551, 28.438129], [4.068835, 1.151019, 36.97394], [4.077792, 1.143855, 45.466539], [1.757625, 4.677256, 29.601047], [1.766923, 4.684711, 38.075236], [1.776856, 4.681893, 46.551608], [4.682069, 4.07996, 28.466303], [4.682423, 4.066519, 36.97394], [4.681712, 4.071813, 45.440462], [5.281175, 5.69013, 22.629643], [5.146473, 5.572551, 31.156313], [5.149542, 5.568907, 39.644634], [5.237883, 5.57588, 48.129387], [3.608262, 2.652827, 31.156886], [3.601716, 2.653407, 39.644634], [3.577328, 2.70603, 48.06483], [0.05563, -0.004071, 24.791784], [0.002379, 0.002365, 33.284496], [0.007587, 0.003406, 41.760772], [2.90198, 2.933767, 24.806543], [2.917879, 2.917865, 33.284496], [2.917483, 2.919802, 41.75963], [2.981796, 2.94121, -0.051531], [0.005457, 0.008834, 29.029455], [0.002379, 0.002365, 37.524588], [0.030829, -0.008618, 45.984258], [2.925809, 2.926488, 29.032496], [2.917879, 2.917865, 37.524588], [2.906497, 2.920538, 45.9816], [3.018321, 5.588457, 26.865411], [3.001752, 5.574038, 35.404542], [3.017922, 5.573804, 43.884367], [5.754064, 2.667207, 26.897346], [5.749506, 2.658538, 35.404542], [5.744357, 2.657823, 43.876968], [2.86157, 0.282768, 22.746167], [2.828838, 0.262988, 31.159994], [2.834006, 0.261692, 39.644634], [2.861381, 0.274442, 48.123235], [0.094224, 3.180368, 31.156035], [0.086252, 3.177192, 39.644634], [0.073833, 3.144858, 48.152444]]}}, "run_times": ["r²SCAN relaxation of a strained layer in the DFT code, 4 runs (20 atoms): 53 to 265 s each on 16 vCPUs (Intel Xeon).", "r²SCAN bands and permittivity of a strained layer in the DFT code, 2 runs (20 atoms): 161 to 258 s each on 16 vCPUs (Intel Xeon).", "r²SCAN, HSE06, dielectric-dependent hybrid and spin–orbit levels of a strained layer in the DFT code, 2 runs (20 atoms): 380 to 420 s each on 16 vCPUs (Intel Xeon).", "r²SCAN relaxation of the superlattice (120 atoms): 540 s on 16 vCPUs (Intel Xeon)."]}